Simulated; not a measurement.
{"formula": "Li6Te2S", "space_group": "I4/mmm", "property": "spin–orbit splittings at the band edges", "method": {"name": "r²SCAN with spin–orbit coupling", "program": "dft", "known_error": "In our tests on 11 semiconductors with no atom heavier than tellurium, r²SCAN's split-off energies were typically 5% under the measured ones (in Carrier and Wei, arXiv:cond-mat/0403409), while its gaps are usually too narrow, and its spin splittings have had only one test against measurement (Sakano et al., arXiv:1205.3005)."}, "notes": ["The bands, and so the gap, were made self-consistent with spin–orbit coupling, with no atom moved.", "The crystal has an inversion, which with time reversal keeps every level twofold, so no band's spins are split.", "Coordinates of k are in the reciprocal axes of the conventional cell.", "The remaining notes are on the crystal's structure and ground state.", "The gap in r²SCAN is typically 20 to 30% too narrow, by our tests.", "With spin–orbit coupling a gap in r²SCAN is usually too narrow, so it needn't be nearer the real one than the gap without."], "values": {"r²SCAN_gap_without_the_coupling_eV": 2.96, "r²SCAN_gap_with_the_coupling_eV": 2.72, "valence_top_at": "Γ", "conduction_bottom_at": "zone-boundary point k = (0.5, 0.5, 0)", "valence_split_off_energy_eV": 0.67, "valence_spin_splitting_meV": 0, "valence_spin_splitting_coefficient_α_eV_Å": 0, "conduction_spin_splitting_meV": 0, "conduction_spin_splitting_coefficient_α_eV_Å": 0}, "structure": {"cell": {"a": 4.395, "c": 18.944}, "sites": [["Li", "4d", 0, 0.5, 0.25], ["Li", "8g", 0, 0.5, 0.0736], ["Te", "4e", 0, 0, 0.3384], ["S", "2a", 0, 0, 0]], "relaxed_in": "r²SCAN", "starting_structure": "a calculated one from the Alexandria database"}, "ground_state": {"method": "r²SCAN", "program": "dft", "energy_above_hull_meV_per_atom": 39, "magnetic_order": "none"}, "notes_on_the_results": {"notes": ["Without the coupling, the valence edge at Γ has three levels within 267 meV. With it, the second pair of levels there lies 190 meV lower than the first, and the third 805 meV lower. That fits one threefold level which the crystal field has split, with a split-off energy of 673 meV, though the levels' orbitals weren't examined.", "Without the coupling, the conduction edge isn't a threefold level that lies clear of the other bands, so it gets no split-off energy."]}, "run_times": {"this_property": ["r²SCAN+SOC single point with band energies (9 atoms, 64 k-points, with a search for the band edges over many further k-points): 7 s on 16 vCPUs (Intel Xeon)."]}}